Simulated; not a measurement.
{"formula": "Sr2Pd12P7", "space_group": "P-3", "property": "optical response and colour of a metal", "method": {"name": "r²SCAN", "program": "dft", "known_error": "In our tests on 21 metals, its reflectance near 633 nm missed the measured one by 4 percentage points in the median, but by 19 to 28 in copper, TiN and AuAl₂, and in an earlier test by 38 in VN."}, "notes": ["The spectrum is that of independent particles, without local fields or spin–orbit coupling. The free electrons' damping isn't calculated, but taken as 0.1 eV. The transitions between bands are smeared by 0.1 eV, and their lifetimes, which would smooth peaks and dips, are left out.", "A reflectance is a flat surface's at normal incidence, and the colour is that of its mirror reflection in daylight. They and ε are means over polarisations. The film is free-standing and has that mean ε, and the sunlight is AM1.5G. The sphere is far smaller than the wavelength, and a value for a range is a mean over photon energy.", "The lowest plasmon is taken as the first energy at which ε₁ rises through zero with an ε₂ under 2, or under 5 if that zero is sharp. The strongest peak of energy loss can lie far higher. Over 8 eV ε₁ often grazes zero, so the plasmon can be many eV wide, and another zero could have counted. Its energy hasn't been tested against measurement."], "structure": {"cell": {"a": 9.765, "c": 4.082}, "sites": [["Sr", "2d", "1/3", "2/3", 0.2491], ["Pd", "6g", 0.0576, 0.4352, 0.7487], ["Pd", "6g", 0.1021, 0.2462, 0.2629], ["P", "1a", 0, 0, 0], ["P", "6g", 0.1119, 0.7036, 0.7473]], "relaxed_in": "r²SCAN", "starting_structure": "a calculated one from the Alexandria database"}, "values": {"unscreened_plasma_energy_of_free_electrons_eV": 2.58, "least_unscreened_plasma_energy_over_polarisations_eV": 2.23, "polarisation_of_plasmon_and_onset": "along c", "lowest_plasmon_eV": 15.99, "interband_onset_eV": null, "reflectance_percent": {"450 nm": 42, "550 nm": 51, "633 nm": 56, "650 nm": 57}, "permittivity_at_633_nm": {"ε1": -5.6, "ε2": 16}, "interband_ε2": {"0.5 eV": 46, "0.75 eV": 42, "1 eV": 40, "1.25 eV": 30, "1.5 eV": 27, "2 eV": 15, "3 eV": 6.7, "5 eV": 6.8}, "plasmonic_quality_−ε1/ε2_at_633_nm": 0.36, "colour_CIELAB": {"L*": 77, "a*": 0, "b*": 9, "C*": 9}, "sunlight_absorbed_by_an_opaque_piece_percent": 44, "daylight_through_a_10_nm_film_percent": 34, "width_of_hyperbolic_range_eV": 0.0, "absorption_of_a_small_sphere_in_water_um2_per_um3": {"400 to 700 nm": 24, "700 to 1350 nm": 5.6}, "mean_interband_ε2_from_800_to_2500_nm": 37}, "ground_state": {"method": "r²SCAN", "program": "dft", "energy_above_hull_meV_per_atom": 24, "magnetic_order": "none"}, "notes_on_the_results": {"notes": ["The free electrons' plasma energy is 2.58 eV (2.2 across c and 3.2 along c). The plasmon is given for light polarised along c, where the crystal conducts best. That polarisation's ε₁ first rises through zero at 2.08 eV, but with an ε₂ of 9.2 that is too damped to count as a plasmon. The lowest zero that is sharp, or has little loss, is the plasmon at 15.99 eV.", "Up to 8 eV, the mean ε₂ of the transitions between bands has a local peak of 8.9 at 4.2 eV. For light polarised along c, the ε₂ of the transitions between bands is already over 1 at 0.3 eV, the lowest energy that is looked at, so no onset is given. A clear window, in which it stays under 1 just above the plasmon, is looked for only where the plasmon lies under 5 eV.", "At 633 nm, by axis, ε is −7.8 + 18i across c and −1.1 + 10i along c. Depending on the polarisation, it reflects 62% across c and 45% along c, a contrast of 17 points.", "Between 0.5 and 5 eV, a small sphere of it in water absorbs with its most prominent peak at 3.00 eV, where its cross-section for each volume is 36 μm² per μm³ and ε is −0.81 + 6.5i for the polarisation that absorbs most. By 5 eV that cross-section has risen further, to 57. The sphere's plasmon needs ε₁ near −3.5 and a small ε₂.", "From 2.08 eV to 3.07 eV, ε₁ is negative for one polarisation and positive for another, and that is the widest of several such stretches. But to count as hyperbolic it has to be larger in size than ε₂ in both, and no such range is 0.05 eV wide. Within that stretch it comes nearest at 2.82 eV, where ε is −2.3 + 7.8i across c and 2.1 + 6.9i along c."]}, "run_times": {"this_property": ["r²SCAN single point with independent-particle optics (21 atoms, 192 k-points, 309 bands, k·p interpolation between the k-points): 97 s on 16 vCPUs (Intel Xeon)."]}}